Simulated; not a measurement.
{"formula": "Zr3ZnAl", "space_group": "Cmcm", "property": "plasma frequency and Fermi velocity", "method": {"name": "r²SCAN", "program": "The DFT code and BoltzTraP2 26.3.1", "known_error": "In our tests on 28 metals, its plasma frequencies missed the measured ones by 13% in the median and were mostly too high, most of all in the magnets Fe and FeSn, at 1.7 and 2.6 times the measured."}, "notes": ["BoltzTraP2 interpolated the bands from 456 irreducible k-points. The sums over the Fermi surface are at 300 K, without spin–orbit coupling. The plasma frequency is Drude's, unscreened. All electrons are taken to have one mean free path λ, which isn't calculated. Correlations that make electrons heavier are left out."], "values": {"plasma_frequency_eV": 2.62, "rms_fermi_velocity_1e5_m_per_s": 2.84, "resistivity_times_mean_free_path_1e-16_ohm_m2": 24.5, "lowest_plasma_frequency_eV": 1.47, "highest_plasma_frequency_eV": 3.12, "resistivity_times_mean_free_path_along_best_axis_1e-16_ohm_m2": 18.2, "resistivity_times_mean_free_path_along_worst_axis_1e-16_ohm_m2": 62.1}, "structure": {"cell": {"a": 4.753, "b": 17.729, "c": 4.753}, "sites": [["Zr", "4c", 0, 0.0561, 0.25], ["Zr", "4c", 0, 0.2499, 0.25], ["Zr", "4c", 0, 0.4433, 0.25], ["Zn", "4c", 0, 0.6524, 0.25], ["Al", "4c", 0, 0.8455, 0.25]], "relaxed_in": "r²SCAN", "starting_structure": "a calculated one from the Alexandria database"}, "ground_state": {"method": "r²SCAN", "program": "dft", "energy_above_hull_meV_per_atom": 78, "magnetic_order": "none"}, "notes_on_the_results": {"notes": ["The plasma frequency is 3.12 eV along c, 2.94 along a and 1.47 along b, with a root mean square of 2.62. On their own k-mesh, these sums have 0.65 states per eV and atom at the Fermi level.", "The resistivity times λ is 18.2 × 10⁻¹⁶ Ω m² along c, 19.4 along a and 62.1 along b, with a harmonic mean of 24.5."]}, "run_times": {"this_property": ["r²SCAN single point with band energies, 5 runs (10 atoms, 224 k-points): from 6 s (bands at 79 k-points) to 20 s (bands at 320 k-points) on 16 vCPUs, summing to 70 s.", "BoltzTraP2, band interpolation and Boltzmann transport, 3 runs (10 atoms): from 2 s (6 bands, 79 irreducible k-points) to 3 s (7 bands, 456 irreducible k-points) on 4 vCPUs (AMD EPYC), summing to 7 s.", "Together these used 19 vCPU-minutes."]}}